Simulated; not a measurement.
{"formula": "YSeF", "space_group": "P2_1/m", "property": "point defect", "of": {"defect": "F vacancy", "site": ["F", "2e", 0.9128, 0.25, 0.6935]}, "method": {"name": "r²SCAN supercell at one k-point, searched from several starting structures in PBEsol, corrected for its size, and set against HSE06's band edges", "program": "VASP 6.6.1, with our DFT code for the band edges and the permittivity, and pydefect 0.10.1 for the correction", "known_error": "Seven anion vacancies' levels were 0.6 eV from measured ones on average; formation energies were 0.5 eV off for Schottky and Frenkel pairs, nearly all in halides, and a like calculation of neutral oxygen vacancies was 0.8 eV off."}, "notes": ["The remaining notes are on the crystal's structure and ground state.", "The gap in r²SCAN is typically 20 to 30% too narrow, by our tests."], "caution": "Some of these results are doubtful; see the notes after them.", "values": {"host_band_gap_eV": 3.05, "stable_charges": [1, 0], "transition_levels": [{"charges": "+1/0", "above_valence_band_eV": 2.98, "below_conduction_band_eV": 0.07, "kind": "shallow donor"}], "formation_energy_with_fermi_level_at_valence_band_top_eV": {"+1": -2.78, "0": 0.2}, "formation_energy_with_fermi_level_in_mid_gap_eV": -1.25, "growth_for_these_energies": {"favours_the_defect": "most", "chemical_potentials_from_elements_at_0_K_eV": {"F": -5.4}, "in_equilibrium_with": ["the phases into which the crystal would decompose, in its place", "solid YF₃ from the Materials Project", "solid Y₂Se₃ from the Materials Project", "solid Y₃Se₄ (structure by analogy)"]}, "opposite_growth": {"chemical_potentials_from_elements_at_0_K_eV": {"F": -4.15}, "in_equilibrium_with": ["the phases into which the crystal would decompose, in its place", "elemental Se", "solid YF₃ from the Materials Project", "solid Y₂Se₃ from the Materials Project"], "adds_to_formation_energy_eV": 1.25}}, "structure": {"cell": {"a": 9.982, "b": 4.086, "c": 13.033, "beta": 104.73}, "sites": [["Y", "2e", 0.0389, 0.25, 0.3799], ["Y", "2e", 0.377, 0.25, 0.8864], ["Y", "2e", 0.5443, 0.25, 0.3726], ["Y", "2e", 0.8831, 0.25, 0.8609], ["Se", "2e", 0.1602, 0.25, 0.9885], ["Se", "2e", 0.3289, 0.25, 0.4819], ["Se", "2e", 0.5868, 0.25, 0.7708], ["Se", "2e", 0.7579, 0.25, 0.2642], ["F", "2e", 0.0859, 0.25, 0.2062], ["F", "2e", 0.5503, 0.25, 0.0444], ["F", "2e", 0.9128, 0.25, 0.6935], ["F", "2e", 1.0189, 0.25, 0.5501]], "relaxed_in": "r²SCAN", "starting_structure": "a calculated one from the Materials Project"}, "ground_state": {"method": "r²SCAN", "program": "our DFT code", "energy_above_hull_meV_per_atom": 12, "magnetic_order": "none"}, "notes_on_the_results": {"notes": ["Charges from +1 to −1 were calculated, in a supercell of 72 atoms whose images lie 10.0 Å apart. There, at one mean-value k-point, away from Γ, VASP relaxed nine defect structures with PBEsol, and then, with r²SCAN, the best at each charge that the defect held. A relaxation stops, often at its first step in the second functional, once it is predicted to gain under 4 meV more in the first or 8 meV in the second, and that gain is counted. One that runs out of steps may have up to 50 meV left. The size correction (after Kumagai and Oba) uses a static permittivity of 12.8 to 13.7 by axis. Of three sites it is on the one that is lowest at a charge of +1, by 0.01 and 1.45 eV in PBEsol. Its other charges were started only there, and on another site its levels may differ. Of the four sites that F has, only three were calculated.", "Aligned by the mean electrostatic potential, HSE06's valence-band top lies 0.29 eV below r²SCAN's, and its conduction-band bottom 0.19 eV above r²SCAN's, whose gap is 2.58 eV with the supercell's settings. Unless it is said below, a deep level stays put while those edges move, so its depth changes by that edge's shift.", "The level (+1/0) is shallow: no deeper state of its electron was found by a search that began in PBEsol, and a hydrogen-like model with a calculated band mass of 0.93 free-electron masses binds it by roughly 0.072 eV.", "At a charge of +1, one F atom nearby moves 2.1 Å, into the empty site (so that the vacancy is then on that atom's site), and then has 3 Y at 2.28 to 2.51 Å and 2 F at 2.54 Å.", "These energies put the crystal 12 meV per atom above its competing phases of other formulas, which is within the functional's error, so it is taken as level with them, which narrows the chemical potentials' range or fixes them.", "With the Fermi level at the valence-band top, the formation energy is 4.42 eV at a charge of −1. By these runs that charge is never stable, and in a larger cell the defect may not keep it.", "F₂ is taken as no richer than at 1000 K and 1 bar, and all else is at 0 K. With the Fermi level less than 2.78 eV above the valence-band top its energy is below zero, so it would form until it had pushed the Fermi level back.", "At a charge of +1 the vacancy has moved from the site that is named to a neighbouring one, which may be of another kind. Only the nearest neighbours are listed, so longer bonds may be left out. HSE06 often makes so wide a gap too narrow, by a few tenths of an eV or, in the widest, by over 2 eV, so levels may lie further from one edge or both than is given, and one just inside the true gap may be missed. The edges' error also passes into the formation energies of charged states, and of those with a shallow or localised carrier."]}, "run_times": {"this_property": ["Our DFT code, r²SCAN single point (24 atoms, 18 k-points): 19 s on 4 vCPUs (AMD EPYC).", "Our DFT code, HSE06 single point with band energies (24 atoms, 18 k-points, bands at 2 k-points): 4.5 min on 16 vCPUs (AMD EPYC).", "Our DFT code, r²SCAN single point with band energies (24 atoms, 36 k-points, bands at 4 k-points): 11 s on 16 vCPUs (AMD EPYC).", "Our DFT code, r²SCAN DFPT Γ-point phonons, permittivity and Born charges with their ground state (24 atoms, 36 k-points, further k-points of its own for the field's response): 3.0 min on 16 vCPUs (AMD EPYC).", "pydefect, finite-size charge corrections, 8 runs: 2 to 3 s each on 4 vCPUs (AMD EPYC), summing to 23 s.", "Its runs, timed or not, include those on the perfect crystal, and any on an element, but not those behind its hull of competing phases."]}}